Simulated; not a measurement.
{"formula": "Na2CoPt2O6", "space_group": "C2/m", "property": "electric field gradients and quadrupole couplings", "method": {"name": "r²SCAN+U (U = 2.3 eV on Co)", "program": "dft", "known_error": "In our tests on 74 crystals, none a known magnet or with a U, 83 quadrupole couplings lay typically 10% from the measured ones, but small ones can be far off, and in four salts with nearly degenerate d orbitals Fe's Mössbauer splittings were mostly 1.6 to 3 times too large."}, "notes": ["The gradients are for atoms at rest. Vzz is the tensor's principal value of largest size. A coupling is the size of eQVzz/h, for the isotope's tabulated quadrupole moment Q (Stone, IAEA, INDC(NDS)-0833, 2021). A site's number counts its element's sites in the structure's order.", "Spin–orbit coupling is left out, which can move the gradients at and beside Pt. In our tests it moved some heavy elements' by next to nothing, and Bi's in Bi₂Se₃ by over half.", "The gradients are those of the magnetic state, whose order, uneven filling of the orbitals or slight distortion can give a site a gradient or an asymmetry that the structure's symmetry forbids. Where it makes a site's atoms differ, the largest is given. An NQR line leaves out the hyperfine field of that order, which would split it.", "The remaining notes are on the crystal's structure and ground state.", "In our tests on oxides, the gap in r²SCAN with a U missed measured ones by 0.5 eV on average, and was about as often too wide as too narrow.", "r²SCAN+U can choose the wrong magnetic order, or give one to a crystal that really has none."], "caution": "The crystal's structure or ground state is in some doubt; see the notes after the results.", "structure": {"cell": {"a": 5.318, "b": 9.354, "c": 5.586, "beta": 108.26}, "sites": [["Na", "4g", 0, 0.1638, 0], ["Co", "2c", 0, 0, 0.5], ["Pt", "4h", 0, 0.3347, 0.5], ["O", "4i", 0.2738, 0, 0.3079], ["O", "8j", 0.2332, 0.1747, 0.6941]], "relaxed_in": "r²SCAN+U (U = 2.3 eV on Co)", "starting_structure": "a calculated one from the Alexandria database"}, "values": {"sites": {"Na": {"Vzz_1e21_V_per_m2": -0.57, "asymmetry": 0.17, "Vzz_axis": "at 42° to its shortest bond (to O)", "isotope": "23Na", "quadrupole_coupling_size_MHz": 1.44, "highest_NQR_line_MHz": 0.723}, "Co": {"Vzz_1e21_V_per_m2": 11.2, "asymmetry": 0.15, "isotope": "59Co", "quadrupole_coupling_size_MHz": 114, "highest_NQR_line_MHz": 24.3}, "Pt": {"Vzz_1e21_V_per_m2": null}, "O1": {"Vzz_1e21_V_per_m2": -10.9, "asymmetry": 0.48, "isotope": "17O", "quadrupole_coupling_size_MHz": 6.73, "highest_NQR_line_MHz": 1.94}, "O2": {"Vzz_1e21_V_per_m2": -11.0, "asymmetry": 0.59, "isotope": "17O", "quadrupole_coupling_size_MHz": 6.8, "highest_NQR_line_MHz": 1.93}}}, "ground_state": {"method": "r²SCAN+U", "program": "dft", "energy_above_hull_meV_per_atom": 0, "magnetic_order": "ferromagnetic", "kind_of_order_is_decided_in_this_method": false}, "notes_on_the_results": {"notes": ["In 10²¹ V/m², Vzz comes out as +2.38 (asymmetry 0.59) at Pt. That isn't given as a value, since it's what is left of large parts that cancel, on which our codes have disagreed.", "The remaining notes are on the crystal's structure and ground state.", "The magnetic order is undecided, since the lowest states are too close to rank with confidence.", "The electrons with a U may settle in several states, and this is the lowest that a search found in this cell."]}, "run_times": {"this_property": ["r²SCAN+U single point with electric field gradients (11 atoms, 288 k-points, spin-polarised): 32 s on 16 vCPUs (Intel Xeon)."]}}